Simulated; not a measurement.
{"formula": "BaLa2TiN4", "space_group": "Cmcm", "property": "shifts of the vibrations at Γ with pressure", "method": {"name": "harmonic modes at Γ, from force constants by perturbation theory in r²SCAN, in cells with 2% less and more volume, with the shape and atoms relaxed", "program": "The DFT code, with our own scripts for the modes and their slopes", "known_error": "In our tests on 14 insulators without moments, half of 62 measured slopes, all under 10 cm⁻¹ per GPa, were met within 0.4, and nine in ten within 1.1."}, "notes": ["A Grüneisen parameter is −d ln ν/d ln V, and a slope is that times the frequency over the bulk modulus, both at zero pressure and 0 K.", "A line whose frequency is imaginary or zero is given no shift.", "In our tests, two codes' Grüneisen parameters differed by up to 0.15 for lines above 170 cm⁻¹, and mostly by up to 0.4 for those from 90 to 150, and none under 90 was compared. For a line near 90 cm⁻¹ that pressure softens fast, they were −5.9 and −4.4.", "Polar modes are taken at their transverse frequencies.", "A negative frequency is an imaginary one.", "The remaining notes are on the crystal's structure and ground state.", "The gap in r²SCAN is typically 20 to 30% too narrow, by our tests."], "caution": "Some of these results are doubtful; see the notes after them.", "values": {"highest_mode_slope_cm-1_per_GPa": 5.8, "highest_mode_gruneisen_parameter": 0.8, "least_gruneisen_parameter_of_modes_from_50_cm-1": -0.62, "modes": [{"frequency_cm-1": -57, "symmetry": "B1u", "allowed_in": "infrared", "gruneisen_parameter": null, "slope_cm-1_per_GPa": null, "kinetic_energy_and_motion": "N 53%, Ba 35%"}, {"frequency_cm-1": 59, "symmetry": "B1g", "allowed_in": "Raman", "gruneisen_parameter": 1.5, "slope_cm-1_per_GPa": 0.8, "kinetic_energy_and_motion": "Ba 97%"}, {"frequency_cm-1": 61, "symmetry": "B1u", "allowed_in": "infrared", "gruneisen_parameter": 0.7, "slope_cm-1_per_GPa": 0.4, "kinetic_energy_and_motion": "La 92%"}, {"frequency_cm-1": 63, "symmetry": "B2u", "allowed_in": "infrared", "gruneisen_parameter": 1.6, "slope_cm-1_per_GPa": 1.0, "kinetic_energy_and_motion": "Ba 39%, La 37%, N 23%"}, {"frequency_cm-1": 68, "symmetry": "Ag", "allowed_in": "Raman", "gruneisen_parameter": 1.5, "slope_cm-1_per_GPa": 1.0, "kinetic_energy_and_motion": "Ba 81%"}, {"frequency_cm-1": 70, "symmetry": "B3u", "allowed_in": "infrared", "gruneisen_parameter": 1.9, "slope_cm-1_per_GPa": 1.3, "kinetic_energy_and_motion": "Ba 73%, La 25%"}, {"frequency_cm-1": 70, "symmetry": "Au", "allowed_in": "neither Raman nor infrared", "gruneisen_parameter": 0.6, "slope_cm-1_per_GPa": 0.4, "kinetic_energy_and_motion": "La 98%"}, {"frequency_cm-1": 76, "symmetry": "B3g", "allowed_in": "Raman", "gruneisen_parameter": 2.4, "slope_cm-1_per_GPa": 1.8, "kinetic_energy_and_motion": "Ba 86%"}, {"frequency_cm-1": 82, "symmetry": "B1g", "allowed_in": "Raman", "gruneisen_parameter": 1.6, "slope_cm-1_per_GPa": 1.3, "kinetic_energy_and_motion": "La 86%"}, {"frequency_cm-1": 96, "symmetry": "B2g", "allowed_in": "Raman", "gruneisen_parameter": 2.1, "slope_cm-1_per_GPa": 1.9, "kinetic_energy_and_motion": "La 100%"}, {"frequency_cm-1": 103, "symmetry": "B2u", "allowed_in": "infrared", "gruneisen_parameter": -0.4, "slope_cm-1_per_GPa": -0.3, "kinetic_energy_and_motion": "La 48%, N 31%"}, {"frequency_cm-1": 119, "symmetry": "B3g", "allowed_in": "Raman", "gruneisen_parameter": 2.0, "slope_cm-1_per_GPa": 2.3, "kinetic_energy_and_motion": "La 78%"}, {"frequency_cm-1": 123, "symmetry": "B1u", "allowed_in": "infrared", "gruneisen_parameter": 2.9, "slope_cm-1_per_GPa": 3.4, "kinetic_energy_and_motion": "N 69%, Ba 23%"}, {"frequency_cm-1": 127, "symmetry": "Ag", "allowed_in": "Raman", "gruneisen_parameter": 0.8, "slope_cm-1_per_GPa": 1.0, "kinetic_energy_and_motion": "La 83%"}, {"frequency_cm-1": 137, "symmetry": "B3u", "allowed_in": "infrared", "gruneisen_parameter": 1.2, "slope_cm-1_per_GPa": 1.5, "kinetic_energy_and_motion": "N 44%, Ti 34%, La 21%"}, {"frequency_cm-1": 144, "symmetry": "B2u", "allowed_in": "infrared", "gruneisen_parameter": 2.6, "slope_cm-1_per_GPa": 3.6, "kinetic_energy_and_motion": "N 37%, La 28%, Ti 19%"}, {"frequency_cm-1": 151, "symmetry": "B1g", "allowed_in": "Raman", "gruneisen_parameter": 1.1, "slope_cm-1_per_GPa": 1.6, "kinetic_energy_and_motion": "Ti 43%, N 43%"}, {"frequency_cm-1": 169, "symmetry": "Ag", "allowed_in": "Raman", "gruneisen_parameter": 2.2, "slope_cm-1_per_GPa": 3.5, "kinetic_energy_and_motion": "N 32%, Ti 31%, La 28%"}, {"frequency_cm-1": 175, "symmetry": "B3g", "allowed_in": "Raman", "gruneisen_parameter": 1.02, "slope_cm-1_per_GPa": 1.7, "kinetic_energy_and_motion": "La 91%"}, {"frequency_cm-1": 188, "symmetry": "Ag", "allowed_in": "Raman", "gruneisen_parameter": 1.28, "slope_cm-1_per_GPa": 2.3, "kinetic_energy_and_motion": "La 86%"}, {"frequency_cm-1": 196, "symmetry": "B1u", "allowed_in": "infrared", "gruneisen_parameter": -0.62, "slope_cm-1_per_GPa": -1.2, "kinetic_energy_and_motion": "N 72%"}, {"frequency_cm-1": 218, "symmetry": "B2u", "allowed_in": "infrared", "gruneisen_parameter": -0.56, "slope_cm-1_per_GPa": -1.2, "kinetic_energy_and_motion": "N 56%, La 27%"}, {"frequency_cm-1": 227, "symmetry": "Au", "allowed_in": "neither Raman nor infrared", "gruneisen_parameter": 2.29, "slope_cm-1_per_GPa": 4.9, "kinetic_energy_and_motion": "N 99%"}, {"frequency_cm-1": 235, "symmetry": "B1u", "allowed_in": "infrared", "gruneisen_parameter": 1.97, "slope_cm-1_per_GPa": 4.4, "kinetic_energy_and_motion": "N 46%, Ti 34%, La 20%"}, {"frequency_cm-1": 236, "symmetry": "B3g", "allowed_in": "Raman", "gruneisen_parameter": 1.09, "slope_cm-1_per_GPa": 2.4, "kinetic_energy_and_motion": "N 97%"}, {"frequency_cm-1": 255, "symmetry": "B3u", "allowed_in": "infrared", "gruneisen_parameter": 2.73, "slope_cm-1_per_GPa": 6.6, "kinetic_energy_and_motion": "N 87%"}, {"frequency_cm-1": 274, "symmetry": "B2g", "allowed_in": "Raman", "gruneisen_parameter": -0.02, "slope_cm-1_per_GPa": -0.1, "kinetic_energy_and_motion": "N 100%"}, {"frequency_cm-1": 283, "symmetry": "B3g", "allowed_in": "Raman", "gruneisen_parameter": 1.1, "slope_cm-1_per_GPa": 3.0, "kinetic_energy_and_motion": "Ti 59%, N 26%, La 15%"}, {"frequency_cm-1": 295, "symmetry": "Au", "allowed_in": "neither Raman nor infrared", "gruneisen_parameter": 1.58, "slope_cm-1_per_GPa": 4.5, "kinetic_energy_and_motion": "N 100%"}, {"frequency_cm-1": 297, "symmetry": "B1g", "allowed_in": "Raman", "gruneisen_parameter": -0.48, "slope_cm-1_per_GPa": -1.4, "kinetic_energy_and_motion": "N 83%, Ti 16%"}, {"frequency_cm-1": 308, "symmetry": "B3u", "allowed_in": "infrared", "gruneisen_parameter": 0.39, "slope_cm-1_per_GPa": 1.1, "kinetic_energy_and_motion": "N 88%"}, {"frequency_cm-1": 346, "symmetry": "B1u", "allowed_in": "infrared", "gruneisen_parameter": 1.04, "slope_cm-1_per_GPa": 3.4, "kinetic_energy_and_motion": "N 91%"}, {"frequency_cm-1": 376, "symmetry": "B2u", "allowed_in": "infrared", "gruneisen_parameter": 1.07, "slope_cm-1_per_GPa": 3.8, "kinetic_energy_and_motion": "N 83%"}, {"frequency_cm-1": 386, "symmetry": "B3g", "allowed_in": "Raman", "gruneisen_parameter": 0.26, "slope_cm-1_per_GPa": 0.9, "kinetic_energy_and_motion": "N 95%"}, {"frequency_cm-1": 399, "symmetry": "Ag", "allowed_in": "Raman", "gruneisen_parameter": 0.83, "slope_cm-1_per_GPa": 3.2, "kinetic_energy_and_motion": "N 95%"}, {"frequency_cm-1": 433, "symmetry": "B3u", "allowed_in": "infrared", "gruneisen_parameter": 2.1, "slope_cm-1_per_GPa": 8.6, "kinetic_energy_and_motion": "N 69%, Ti 31%; stretches Ti–N"}, {"frequency_cm-1": 434, "symmetry": "B1g", "allowed_in": "Raman", "gruneisen_parameter": 2.07, "slope_cm-1_per_GPa": 8.5, "kinetic_energy_and_motion": "N 68%, Ti 32%; stretches Ti–N"}, {"frequency_cm-1": 439, "symmetry": "B2u", "allowed_in": "infrared", "gruneisen_parameter": 1.2, "slope_cm-1_per_GPa": 5.0, "kinetic_energy_and_motion": "N 94%"}, {"frequency_cm-1": 465, "symmetry": "Ag", "allowed_in": "Raman", "gruneisen_parameter": 0.69, "slope_cm-1_per_GPa": 3.0, "kinetic_energy_and_motion": "N 66%, Ti 32%"}, {"frequency_cm-1": 467, "symmetry": "B2u", "allowed_in": "infrared", "gruneisen_parameter": 0.68, "slope_cm-1_per_GPa": 3.0, "kinetic_energy_and_motion": "N 74%, Ti 25%"}, {"frequency_cm-1": 492, "symmetry": "B1u", "allowed_in": "infrared", "gruneisen_parameter": 0.79, "slope_cm-1_per_GPa": 3.7, "kinetic_energy_and_motion": "N 86%"}, {"frequency_cm-1": 617, "symmetry": "B1u", "allowed_in": "infrared", "gruneisen_parameter": 0.88, "slope_cm-1_per_GPa": 5.2, "kinetic_energy_and_motion": "N 69%, Ti 30%; stretches Ti–N"}, {"frequency_cm-1": 729, "symmetry": "B3g", "allowed_in": "Raman", "gruneisen_parameter": 0.67, "slope_cm-1_per_GPa": 4.6, "kinetic_energy_and_motion": "N 74%, Ti 26%; stretches Ti–N"}, {"frequency_cm-1": 738, "symmetry": "Ag", "allowed_in": "Raman", "gruneisen_parameter": 0.7, "slope_cm-1_per_GPa": 4.9, "kinetic_energy_and_motion": "N 89%; stretches Ti–N"}, {"frequency_cm-1": 764, "symmetry": "B2u", "allowed_in": "infrared", "gruneisen_parameter": 0.8, "slope_cm-1_per_GPa": 5.8, "kinetic_energy_and_motion": "N 90%; stretches Ti–N"}], "bulk_modulus_GPa": 105, "percent_change_of_axes_for_1_percent_of_volume": {"a": 0.34, "b": 0.37, "c": 0.29}}, "structure": {"cell": {"a": 3.668, "b": 12.77, "c": 12.498}, "sites": [["Ba", "4c", 0, 0.1021, 0.25], ["La", "8f", 0, 0.3705, 0.0391], ["Ti", "4c", 0, 0.8266, 0.25], ["N", "4a", 0, 0, 0], ["N", "4c", 0, 0.3981, 0.25], ["N", "8f", 0, 0.2582, 0.6278]], "relaxed_in": "r²SCAN", "starting_structure": "a calculated one from the Alexandria database"}, "ground_state": {"method": "r²SCAN", "program": "dft", "energy_above_hull_meV_per_atom": 35, "magnetic_order": "none"}, "notes_on_the_results": {"notes": ["The lowest frequency is too near zero to tell whether the crystal would distort, since for such a vibration a real one under 60 cm⁻¹ can't be told from an imaginary one.", "Its harmonic spectrum, by frozen waves, has a mode of 57i cm⁻¹ at Γ, so the crystal may distort at 0 K, and all of this is for the undistorted structure."]}, "run_times": {"this_property": ["r²SCAN relaxation in a fixed cell, 6 runs (16 atoms, 180 k-points): from 12 s (1 step) to 25 s (6 steps) on 16 vCPUs (AMD EPYC), summing to 1.9 min.", "r²SCAN DFPT Γ-point phonons with their ground state, 3 runs (16 atoms, 80 k-points): 28 s to 1.9 min each on 16 vCPUs, summing to 3.5 min.", "Together these used 87 vCPU-minutes."]}}